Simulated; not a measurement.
{"title": "Al in place of Si, by its depth in Si(001)-2×1, with its top layer of As", "sort": "surface segregation", "process": "epitaxy on Si from the vapour, or its doping, pretreatment or contamination", "equation": "Al (deep) + Si (shallow) → Al (shallow) + Si (deep)", "surface": "Si(001)-2×1, with its top layer of As: rows of dimers, eight to a cell. It is clean.", "series": [{"series": "surface segregation, as the dopant changes (crystal: Si; face: (001)-2×1; cover: none; top layers: with its top layer of As; where the dopant replaces only Si, whose outermost layer is the buried second one)", "what_changes": "the dopant", "here": "Al"}, {"series": "surface segregation, as the top layers change (dopant: Al; crystal: Si; face: (001)-2×1; cover: none)", "what_changes": "the top layers", "here": "with its top layer of As, where the dopant replaces only Si, whose outermost layer is the buried second one"}], "method": {"slab": "The slab has 14 atomic layers, and was built at the bulk's r²SCAN+rVV10 lattice constants. Its lowest two layers are held, as is the underside's ending of H. The top's reconstruction and cover were chosen, and weren't tested against others. The dopant was relaxed from the lattice's sites. No other form, such as an interstitial, was searched for. For this record DFT relaxed all but the 64 held atoms of the slab's 256 (AlSi₂₀₇As₁₆H₃₂), in a periodic cell of 15.37 by 15.37 Å at 90° (2.36 nm²) that is 32.5 Å high.", "dft": "Plane-wave PAW DFT in our DFT code, with a cutoff of 510 eV (around which the plane waves fade out), the single k-point (0.25, 0.25), Gaussian smearing of 0.02 eV and a dipole correction. Structures were converged on r²SCAN+rVV10's own forces, to 0.03 eV/Å unless a doubt says otherwise, by our optimiser, in which a learned potential only chooses the next point. Each energy is then a single point with a search for lower electronic states, magnetic ones included. The values in HSE06-D3(BJ), rev-vdW-DF2 and RPBE are such single points on r²SCAN+rVV10's structures, and not those methods' own minima or saddles. RPBE has no dispersion term, so can put a state that dispersion binds, as it does a large adsorbed molecule, far too high.", "search": "Each slab was relaxed by DFT from the built lattice, with no search for rebuilt forms, so a lower form may exist.", "warnings": "The optimiser's points go through the program's interface for dynamics, which can warn of a trajectory's energy whenever the search jumps to an unrelated structure. A real change of electronic state at a given structure shows against its single point, and is then listed as a doubt."}, "known_errors": ["This sort of step missed our check against measurements. Against 6 measured segregation enthalpies on Si(001) and Ge(001), r²SCAN+rVV10 was off by 0.29 eV on average (53% of their mean size), and too low in 4. On the same structures the error was 0.30 eV (53%) in HSE06-D3(BJ), 0.26 eV (47%) in rev-vdW-DF2, 0.28 eV (51%) in RPBE. Of 9 differences over 0.3 eV between those cases, r²SCAN+rVV10 had the right sign in 8, and was off by 0.39 eV (72%) on average. The references are all one laboratory's, from growth that may not have reached equilibrium, and no compound was checked.", "On our structures, mostly of non-metals, VASP's single points repeated 133 of r²SCAN+rVV10's barriers to 0.008 eV on average (1% of their mean size), and 159 reaction energies to 0.012 eV (1%). A finer k-mesh moved such values by under 0.01 eV on average (under 1%), and by 0.17 eV at most.", "Segregation energies can depend more on the k-mesh than that average, where the dopant gives a carrier. A dopant can also give its carrier to the surface's own states, and its energy then needn't have levelled off by the deep reference's layer.", "Energies are electronic ones, extrapolated to no smearing, with no zero-point, thermal or entropy terms and no spin–orbit coupling. They hold for this slab and coverage, and the slab's size wasn't varied for this case."], "doubts": ["Some of these results are doubtful; see the notes after them."], "values": [{"quantity": "segregation energy to the second atomic layer", "definition": "The neutral slab's energy with the Al atom there, less that with it in the ninth atomic layer, so it's negative where the shallower site is favoured. There is one Al atom to 236 Å² of the face, so neither state is the dilute bulk's.", "eV": {"r²SCAN+rVV10": -0.73, "HSE06-D3(BJ)": -0.86, "rev-vdW-DF2": -0.58, "RPBE": -0.56}, "agreement": "The slab's 3 methods with dispersion agree on the sign, and span 0.28 eV, or 38% of r²SCAN+rVV10's value. RPBE, without dispersion, has the same sign as r²SCAN+rVV10."}, {"quantity": "segregation energy to the third atomic layer (between the dimer rows)", "definition": "As for the value before, at this site.", "eV": {"r²SCAN+rVV10": -0.35, "HSE06-D3(BJ)": -0.35, "rev-vdW-DF2": -0.31, "RPBE": -0.31}, "agreement": "The slab's 3 methods with dispersion agree on the sign, and span 0.04 eV, or 11% of r²SCAN+rVV10's value. RPBE, without dispersion, has the same sign as r²SCAN+rVV10."}, {"quantity": "segregation energy to the third atomic layer (under a dimer row)", "definition": "As for the value before, at this site.", "eV": {"r²SCAN+rVV10": 0.19, "HSE06-D3(BJ)": 0.1, "rev-vdW-DF2": 0.21, "RPBE": 0.2}, "agreement": "The slab's 3 methods with dispersion agree on the sign, and span 0.11 eV, or 58% of r²SCAN+rVV10's value. RPBE, without dispersion, has the same sign as r²SCAN+rVV10."}, {"quantity": "segregation energy to the fourth atomic layer (between the dimer rows)", "definition": "As for the value before, at this site.", "eV": {"r²SCAN+rVV10": -0.18, "HSE06-D3(BJ)": -0.17, "rev-vdW-DF2": -0.15, "RPBE": -0.16}, "agreement": "The slab's 3 methods with dispersion agree on the sign, and span 0.03 eV, or 17% of r²SCAN+rVV10's value. RPBE, without dispersion, has the same sign as r²SCAN+rVV10."}, {"quantity": "segregation energy to the fourth atomic layer (under a dimer row)", "definition": "As for the value before, at this site.", "eV": {"r²SCAN+rVV10": 0.2, "HSE06-D3(BJ)": 0.16, "rev-vdW-DF2": 0.19, "RPBE": 0.19}, "agreement": "The slab's 3 methods with dispersion agree on the sign, and span 0.04 eV, or 20% of r²SCAN+rVV10's value. RPBE, without dispersion, has the same sign as r²SCAN+rVV10."}, {"quantity": "segregation energy to the sixth atomic layer", "definition": "As for the value before, at this site.", "eV": {"r²SCAN+rVV10": -0.02, "HSE06-D3(BJ)": -0.03, "rev-vdW-DF2": -0.01, "RPBE": -0.02}, "agreement": "The slab's 3 methods with dispersion agree on the sign, and span 0.02 eV."}], "notes": ["HSE06-D3(BJ)'s values are less sure, since the program warned of the state “Al in the third atomic layer (between the dimer rows)”, the state “Al in the fourth atomic layer (between the dimer rows)”, the state “Al in the sixth atomic layer” and the state “Al in the ninth atomic layer” (gap may close)."], "states": {"about": "All of these are r²SCAN+rVV10's, unless a key names another method. An atom's number is its place in the cell, and a bonded neighbour is any atom within about 1.3 times the sum of the covalent radii, which at a saddle can be a mere contact. Bader's charges are left out where their basins were doubtful, and on a slab with covalent bonds between like atoms, where their signs can mislead. Löwdin's are on another scale, and are too positive by the electrons that their orbitals miss, as their mean shows. Atoms' moments are Hirshfeld's. A slab's gap and edges are those of the whole thin slab at its k-points, surface states and underside included, so they aren't the material's own. Those points omit Γ, so they can overstate even the slab's gap, and serve only to compare states. The dipole is the whole cell's, and is positive where its positive end is on top.", "each": [{"state": "Al in the second atomic layer", "formula": "AlSi₂₀₇As₁₆H₃₂", "forms_relaxed_by_dft": 4, "bonded_neighbours_Å": {"Al23": "Si38 2.46, Si39 2.47, As7 2.47, As11 2.50"}, "loewdin_charges_e": {"Al23": 0.18, "mean of all atoms": 0.04}, "moments_muB": {"cell": 1.0, "As11": 0.32, "Si39": 0.14}, "gap_eV": {"r²SCAN+rVV10": 0.31, "HSE06-D3(BJ)": 0.62}, "band_edges_from_the_vacuum_eV": {"r²SCAN+rVV10": {"highest_filled": -5.67, "lowest_empty": -5.36}, "HSE06-D3(BJ)": {"highest_filled": -5.87, "lowest_empty": -5.25}}, "dipole_e_Å": -0.65, "positions_Å": "As7 8.44 3.69 24.76; As11 8.48 7.74 24.55; Al23 7.79 5.64 23.39; Si38 5.70 5.75 22.11; Si39 9.64 5.79 21.76"}, {"state": "Al in the third atomic layer (between the dimer rows)", "formula": "AlSi₂₀₇As₁₆H₃₂", "forms_relaxed_by_dft": 2, "bonded_neighbours_Å": {"Al38": "Si23 2.45, Si22 2.45, Si54 2.47, Si58 2.47"}, "loewdin_charges_e": {"Al38": 0.05, "mean of all atoms": 0.04}, "moments_muB": {"cell": 0.96}, "gap_eV": {"r²SCAN+rVV10": 0.03, "HSE06-D3(BJ)": 0.12}, "band_edges_from_the_vacuum_eV": {"HSE06-D3(BJ)": {"highest_filled": -5.9, "lowest_empty": -5.78}}, "dipole_e_Å": -0.77, "positions_Å": "Si22 3.61 5.77 23.35; Si23 7.92 5.76 23.35; Al38 5.77 5.77 22.19; Si54 5.77 3.82 20.67; Si58 5.77 7.71 20.67"}, {"state": "Al in the third atomic layer (under a dimer row)", "formula": "AlSi₂₀₇As₁₆H₃₂", "forms_relaxed_by_dft": 2, "bonded_neighbours_Å": {"Al39": "Si24 2.38, Si59 2.39, Si55 2.39, Si23 2.47"}, "loewdin_charges_e": {"Al39": 0.07, "mean of all atoms": 0.04}, "moments_muB": {"cell": 1.0, "As11": 0.15, "Si23": 0.15, "As7": 0.14}, "gap_eV": {"r²SCAN+rVV10": 0.26, "HSE06-D3(BJ)": 0.54}, "band_edges_from_the_vacuum_eV": {"r²SCAN+rVV10": {"highest_filled": -5.61, "lowest_empty": -5.35}, "HSE06-D3(BJ)": {"highest_filled": -5.79, "lowest_empty": -5.25}}, "dipole_e_Å": -0.61, "positions_Å": "Si23 7.79 5.76 23.30; Si24 11.46 5.76 23.34; Al39 9.70 5.77 21.73; Si55 9.58 3.78 20.41; Si59 9.59 7.75 20.41"}, {"state": "Al in the fourth atomic layer (between the dimer rows)", "formula": "AlSi₂₀₇As₁₆H₃₂", "forms_relaxed_by_dft": 2, "bonded_neighbours_Å": {"Al58": "Si74 2.44, Si75 2.44, Si42 2.46, Si38 2.46"}, "loewdin_charges_e": {"Al58": 0.06, "mean of all atoms": 0.04}, "moments_muB": {"cell": 0.79}, "gap_eV": {"r²SCAN+rVV10": 0.01, "HSE06-D3(BJ)": 0.07}, "dipole_e_Å": -0.77, "positions_Å": "Si38 5.77 5.72 22.18; Si42 5.76 9.66 22.19; Al58 5.77 7.69 20.72; Si74 3.88 7.69 19.17; Si75 7.65 7.68 19.17"}, {"state": "Al in the fourth atomic layer (under a dimer row)", "formula": "AlSi₂₀₇As₁₆H₃₂", "forms_relaxed_by_dft": 2, "bonded_neighbours_Å": {"Al59": "Si76 2.38, Si39 2.38, Si43 2.39, Si75 2.45"}, "loewdin_charges_e": {"Al59": 0.04, "mean of all atoms": 0.04}, "moments_muB": {"cell": 1.0, "Si75": 0.12}, "gap_eV": {"r²SCAN+rVV10": 0.13, "HSE06-D3(BJ)": 0.33}, "band_edges_from_the_vacuum_eV": {"r²SCAN+rVV10": {"highest_filled": -5.68, "lowest_empty": -5.54}, "HSE06-D3(BJ)": {"highest_filled": -5.88, "lowest_empty": -5.55}}, "dipole_e_Å": -0.74, "positions_Å": "Si39 9.55 5.70 21.73; Si43 9.55 9.67 21.72; Al59 9.63 7.68 20.40; Si75 7.51 7.69 19.19; Si76 11.66 7.69 19.15"}, {"state": "Al in the sixth atomic layer", "formula": "AlSi₂₀₇As₁₆H₃₂", "forms_relaxed_by_dft": 2, "bonded_neighbours_Å": {"Al87": "Si71 2.41, Si75 2.41, Si103 2.42, Si102 2.46"}, "loewdin_charges_e": {"Al87": 0.06, "mean of all atoms": 0.04}, "moments_muB": {"cell": 1.0, "Si102": 0.11}, "gap_eV": {"r²SCAN+rVV10": 0.1, "HSE06-D3(BJ)": 0.26}, "band_edges_from_the_vacuum_eV": {"HSE06-D3(BJ)": {"highest_filled": -5.89, "lowest_empty": -5.63}}, "dipole_e_Å": -0.73, "positions_Å": "Si71 7.57 3.78 19.24; Si75 7.56 7.75 19.23; Al87 7.65 5.76 17.86; Si102 5.68 5.77 16.40; Si103 9.64 5.76 16.48"}, {"state": "Al in the ninth atomic layer", "formula": "AlSi₂₀₇As₁₆H₃₂", "forms_relaxed_by_dft": 2, "bonded_neighbours_Å": {"Al139": "Si123 2.41, Si151 2.41, Si155 2.43, Si122 2.43"}, "loewdin_charges_e": {"Al139": 0.05, "mean of all atoms": 0.04}, "moments_muB": {"cell": 0.97}, "gap_eV": {"r²SCAN+rVV10": 0.06, "HSE06-D3(BJ)": 0.19}, "band_edges_from_the_vacuum_eV": {"HSE06-D3(BJ)": {"highest_filled": -5.82, "lowest_empty": -5.63}}, "dipole_e_Å": -0.61, "positions_Å": "Si122 5.70 7.71 15.12; Si123 9.67 7.70 15.20; Al139 7.73 7.69 13.78; Si151 7.69 5.72 12.37; Si155 7.68 9.67 12.38"}]}, "notes_on_the_results": {"doubts": ["As DFT relaxed the state “Al in the third atomic layer (under a dimer row)”, As8–Al39 and As11–Al39 parted."]}, "run_times": ["a run of our DFT code that needed more memory, 16 runs (256 atoms): 538 to 1,951 s each on 16 vCPUs (AMD EPYC, Intel Xeon).", "r²SCAN+rVV10 relaxation in our DFT code, with the learned potential PET-MAD choosing the steps, 16 runs (256 atoms): 464 to 1,548 s each on 32 vCPUs (AMD EPYC, Intel Xeon).", "r²SCAN+rVV10 single point in our DFT code, with a search for lower electronic states, 16 runs (256 atoms): 389 to 1,019 s each on 16 vCPUs (AMD EPYC, AMD EPYC 9755, Intel Xeon).", "rev-vdW-DF2 single point in our DFT code, with a search for lower electronic states, 7 runs (256 atoms): 474 to 1,231 s each on 16 vCPUs (AMD EPYC, AMD EPYC 9755, Intel Xeon, Intel Xeon 6975P-C).", "RPBE single point in our DFT code, with a search for lower electronic states, 7 runs (256 atoms): 317 to 834 s each on 16 vCPUs (AMD EPYC, AMD EPYC 9755, Intel Xeon).", "HSE06-D3(BJ) single point in our DFT code, with a search for lower electronic states, 7 runs (256 atoms): 45 to 59 s each on one H100."]}